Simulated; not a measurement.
{"formula": "Sc3AuN", "space_group": "Imma", "property": "Mössbauer parameters", "of": {"nucleus": "197Au"}, "method": {"name": "r²SCAN", "program": "dft", "known_error": "Those of linear gold(I) were 11 to 38% too small, and those of square-planar gold(III) up to 1.9 mm/s off, most of all where the measured one is near zero."}, "notes": ["Spin–orbit coupling is left out, which can move the gradients at and beside Au. In our tests it moved some heavy elements' by next to nothing, and Bi's in Bi₂Se₃ by over half.", "The line was fitted to shifts from −1.47 to +2.45 mm/s, so one outside that range may be further off."], "structure": {"cell": {"a": 6.224, "b": 8.709, "c": 6.215}, "sites": [["Sc", "4e", 0, 0.25, 0.0696], ["Sc", "8g", 0.25, 0.5362, 0.25], ["Au", "4e", 0, 0.25, 0.5067], ["N", "4a", 0, 0, 0]], "relaxed_in": "r²SCAN", "starting_structure": "a calculated one from the Open Quantum Materials Database"}, "values": {"sites": {"Au": {"isomer_shift_mm_per_s": null, "quadrupole_splitting_mm_per_s": -1.23, "Vzz_1e21_V_per_m2": -11.6, "asymmetry": 0.06, "Vzz_axis": "along a"}}}, "ground_state": {"method": "r²SCAN", "program": "dft", "energy_above_hull_meV_per_atom": 0, "magnetic_order": "none"}, "notes_on_the_results": {"notes": ["The parameters are for atoms at rest. Velocities are for the γ ray of 77.3 keV. The splitting has the sign of eQVzz, for the ground level's tabulated quadrupole moment Q of +547 mb (Stone, IAEA, INDC(NDS)-0833, 2021).", "At Au the isomer shift comes out as +5.77 mm/s.", "By Löwdin's projections in the DFT code, Au's d orbitals hold 9.52 electrons, and dxy + dx²−y² − (dxz + dyz)/2 − dz² is 0.00, with z along the axis of Vzz. These counts move charge from anions to cations, so they compare only between sites with like neighbours, and to about 0.03 electron. A positive imbalance makes Vzz more positive, but uneven p orbitals, which aren't counted, often outweigh it.", "The isomer shift is against a source in Pt, from the density at the nucleus by a straight line that is fitted to the measured shifts of 12 sites. It misses those by nearly a fifth of their range, so the shift isn't given as a value."]}, "run_times": {"this_property": ["r²SCAN single point with electric field gradients (10 atoms, 13×13×13 k-mesh): 2.9 min on 4 vCPUs (Intel Xeon).", "r²SCAN single point with electric field gradients on a coarser k-mesh as a check (10 atoms, 1,152 k-points): 73 s on 4 vCPUs (Intel Xeon).", "r²SCAN single point (10 atoms, 8×8×8 k-mesh): 25 s on 4 vCPUs (AMD EPYC).", "Together these used 18 vCPU-minutes."]}}